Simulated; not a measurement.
{"formula": "NbNiAl", "space_group": "Amm2", "property": "electric field gradients and quadrupole couplings", "method": {"name": "r²SCAN", "program": "our DFT code", "known_error": "In our tests on 74 crystals, none a known magnet or with a U, 83 quadrupole couplings lay typically 10% from the measured ones, but small ones can be far off, and in four salts with nearly degenerate d orbitals Fe's Mössbauer splittings were mostly 1.6 to 3 times too large."}, "notes": ["The gradients are for atoms at rest. Vzz is the tensor's principal value of largest size. A coupling is the size of eQVzz/h, for the isotope's tabulated quadrupole moment Q (Stone, IAEA, INDC(NDS)-0833, 2021). A site's number counts its element's sites in the structure's order.", "The gradients are those of the magnetic state, whose order, uneven filling of the orbitals or slight distortion can give a site a gradient or an asymmetry that the structure's symmetry forbids. Where it makes a site's atoms differ, the largest is given. An NQR line leaves out the hyperfine field of that order, which would split it."], "caution": "Some of these results are doubtful; see the notes after them.", "structure": {"cell": {"a": 7.988, "b": 5.02, "c": 8.422}, "sites": [["Nb", "4c", 0.1769, 0, 0], ["Nb", "4c", 0.3038, 0, 0.3271], ["Ni", "2a", 0, 0, 0.4923], ["Ni", "2b", 0.5, 0, 0.822], ["Ni", "4d", 0, 0.2408, 0.2487], ["Al", "4c", 0.2376, 0, 0.6697], ["Al", "4e", 0.5, 0.2426, 0.068]], "relaxed_in": "r²SCAN", "starting_structure": "a calculated one from the Materials Project"}, "values": {"sites": {"Nb1": {"Vzz_1e21_V_per_m2": 1.87, "asymmetry": 0.36, "isotope": "93Nb", "quadrupole_coupling_size_MHz": 14.5, "highest_NQR_line_MHz": 2.38}, "Nb2": {"Vzz_1e21_V_per_m2": -2.07, "asymmetry": 0.38, "isotope": "93Nb", "quadrupole_coupling_size_MHz": 16.0, "highest_NQR_line_MHz": 2.64}, "Ni1": {"Vzz_1e21_V_per_m2": 1.22, "asymmetry": 0.47, "isotope": "61Ni", "quadrupole_coupling_size_MHz": 4.8, "highest_NQR_line_MHz": 2.49}, "Ni2": {"Vzz_1e21_V_per_m2": -0.68, "asymmetry": 0.99, "isotope": "61Ni", "quadrupole_coupling_size_MHz": 2.68, "highest_NQR_line_MHz": 1.55}, "Ni3": {"Vzz_1e21_V_per_m2": -1.55, "asymmetry": 0.72, "isotope": "61Ni", "quadrupole_coupling_size_MHz": 6.06, "highest_NQR_line_MHz": 3.28}, "Al1": {"Vzz_1e21_V_per_m2": -0.67, "asymmetry": 0.68, "Vzz_axis": "towards a neighbouring Ni", "isotope": "27Al", "quadrupole_coupling_size_MHz": 2.36, "highest_NQR_line_MHz": 0.658}, "Al2": {"Vzz_1e21_V_per_m2": -0.84, "asymmetry": 0.24, "Vzz_axis": "along c", "isotope": "27Al", "quadrupole_coupling_size_MHz": 2.98, "highest_NQR_line_MHz": 0.884}}}, "ground_state": {"method": "r²SCAN", "program": "our DFT code", "energy_above_hull_meV_per_atom": 32, "magnetic_order": "ferromagnetic", "kind_of_order_is_decided_in_this_method": false}, "notes_on_the_results": {"notes": ["By Löwdin's projections, Al1's p orbital along the axis of Vzz holds 0.90 electrons, and the two across it 0.83 each on average; Al2's p orbital along the axis of Vzz holds 0.91 electrons, and the two across it 0.78 each on average. These counts move charge from anions to cations, so they compare only between sites with like neighbours, and to about 0.03 electron. In our tests an imbalance of under 0.2 electron followed the gradient poorly.", "The gradient at Ni1, Ni2 and Ni3 is less sure than the known error says. In our repeats of gradients over 0.3 × 10²¹ V/m² that passed our other checks, our DFT code's and VASP's sizes differed by over a quarter at 17 of 48 sites of Ni and 12 of 44 of Ir, against 4% of all others.", "At Nb1, Nb2, Ni1, Ni2 and Ni3, a coarser mesh of k-points may change the gradient by up to a quarter, or by 0.04 × 10²¹ V/m² where it is small.", "Where the asymmetry is near 1, Vzz's sign and axis say little.", "The remaining notes are on the crystal's structure and ground state.", "The crystal lies 32 meV per atom above another structure of this formula, one from Alexandria in space group Imma.", "The magnetic order is undecided, since the lowest states are too close to rank with confidence. DFT often gives a metal weak moments that the real one lacks, so this one's may not be real."]}, "run_times": {"this_property": ["Our DFT code, r²SCAN single point with electric field gradients, 2 runs (12 atoms, spin-polarised): 82 s (600 k-points) and 2.1 min (1,080 k-points) on 16 vCPUs (AMD EPYC).", "Our DFT code, r²SCAN single point (12 atoms, 600 k-points, spin-polarised): 73 s on 16 vCPUs (AMD EPYC).", "Together these used 74 vCPU-minutes."]}}